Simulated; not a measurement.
{"formula": "Nb3SeBr3Cl4", "space_group": "P3m1", "property": "refractive index and optical absorption", "method": {"name": "r²SCAN+rVV10 by independent particles, moved to HSE06's gap, without excitons, local fields, phonons or spin–orbit coupling", "program": "dft", "known_error": "In our tests on 54 crystals with direct gaps over 1.2 eV, it missed the refractive index measured below the gap by 3% on average, while Abbe numbers were about a quarter too high, and absorption near the edge was often only half the measured."}, "notes": ["Local fields would lower the index and the absorption most for light polarised perpendicular to its layers. In our tests on four layered semiconductors, that index less the one within the layers was 0.2 to 0.6 too high, so a large birefringence may be half the real one, and a small one many times too small or of the wrong sign.", "The onsets share the error of HSE06's gap. We have no test on such crystals, and in our tests on other compounds of early transition metals HSE06 was usually wider than the measured gap, mostly an edge of absorption, by 0.4 to 1.0 eV."], "caution": "The crystal's structure or ground state is in some doubt; see the notes after the results.", "values": {"refractive_index_at_long_wavelengths": 2.58, "electronic_permittivity": 6.64, "refractive_index_at_589_nm": 2.44, "refractive_index_at_589_nm_by_polarisation": {"across c": 2.4, "along c": 2.55}, "birefringence_at_long_wavelengths": 0.398, "birefringence_at_589_nm": 0.152, "abbe_number": null, "onset_of_direct_absorption_at_1_per_μm_eV": 1.67, "onset_above_band_gap_eV": 0.0, "onset_of_direct_absorption_at_10_per_μm_eV": 1.82, "direct_absorption_at_589_nm_per_μm": 6.7, "efficiency_of_an_ideal_solar_cell_0.5_μm_thick_by_direct_absorption_percent": 26.0}, "structure": {"cell": {"a": 6.987, "c": 6.278}, "sites": [["Nb", "3d", 0.1367, 0.8633, 0], ["Se", "1a", 0, 0, 0.3], ["Br", "3d", 0.5022, 0.4978, 0.2331], ["Cl", "1b", "1/3", "2/3", 0.7935], ["Cl", "3d", 0.8334, 0.1666, 0.7525]], "relaxed_in": "r²SCAN+rVV10", "starting_structure": "a calculated one from the Open Quantum Materials Database"}, "ground_state": {"method": "r²SCAN+rVV10", "program": "dft", "energy_above_hull_meV_per_atom": 3, "magnetic_order": "none"}, "notes_on_the_results": {"notes": ["Every transition is moved up by 0.68 eV, which makes the least direct gap 1.67 eV, as in HSE06. That is also its band gap.", "The transition across r²SCAN+rVV10's least direct gap, at M, is weak: its Kane energy 2|p|²/m is 0.09 eV, as a mean over polarisations (0.13 across c and 0.01 along c). The first transition at that point whose mean Kane energy is 1 eV or more lies 2.21 eV higher.", "Some polarisation reaches 1 per μm at 1.67 eV, and at 2.41 eV all of them do, a spread of 0.74 eV. By axis, it is first reached at 1.67 eV across c and 2.35 eV along c. In between, the strongest absorption falls back to 0.00 per μm, at 2.31 eV.", "Up to 9 eV, the mean ε₂, smoothed by 0.1 eV, has 7 peaks, of which the lowest in energy and the most prominent are 3.0 at 1.9 eV, 2.7 at 2.7 eV, 9.3 at 4.0 eV and 6.6 at 7.1 eV.", "Light of 589 nm lies above the direct gap, so the index there is the real part of a complex one, which we haven't tested and which can change fast with the wavelength. The mean index doesn't rise from 656 nm to 486, where it is 2.82 and 2.82, so it has no Abbe number.", "Sunlight (AM1.5G) offers 23.5 mA/cm² above the band gap of 1.67 eV, of which a film 500 nm thick on a mirror, with no reflection at its front, absorbs 20.7. With only the radiative loss of a perfect absorber with that gap, a film's efficiency would be 26.0%.", "The remaining notes are on the crystal's structure and ground state.", "At its size, the gap in r²SCAN+rVV10 is typically 20 to 40% too narrow, by our tests, and can be under half the real one."]}, "run_times": {"this_property": ["HSE06 single point with band energies (11 atoms, 80 k-points, bands at 5 k-points): 31 s on 16 vCPUs (AMD EPYC).", "r²SCAN+rVV10 single point with independent-particle optics (11 atoms, 80 k-points, 117 bands, k·p interpolation between the k-points): 37 s on 4 vCPUs (AMD EPYC).", "r²SCAN+rVV10 single point with independent-particle optics (11 atoms, 80 k-points, 1 k-point for the optics, 32 empty bands): 22 s on 4 vCPUs (AMD EPYC).", "Together these used 12 vCPU-minutes."]}}